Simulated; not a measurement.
{"subject": "A step of wet etching: the Ge–Ge bond of GeH₂(GeH₃)–GeH₃, attacked in water by HF with HCl, with 3 further water molecules", "context": "The cluster is a free molecule that stands for one site of germanium, with no lattice to hold it. The etchant is met in HF–HCl cleans. Clusters and etchants are crossed systematically, so this needn't be a workable etch, and one step's rate isn't a film's etch rate.", "cluster_smiles": "[GeH3][GeH2:1][GeH3:2]", "etchant_smiles": "[FH:3].Cl", "numbered_atoms": "1 is the centre, 2 leaves it, and 3 or an atom like it attacks. Protons on N, O, S and halogens are free to move, so the names are of the starting forms.", "total_charge": 0, "method": {"search": "A learned potential (OrbMol-v2), with a correction for the solvent that we fitted to DFT, searched at random for the complexes, intermediates and saddles, with protons passing directly or by way of the other molecules. It kept only paths on which the named etchant breaks the named bond, though a water may bind the centre too, and which leave the cluster's other bonds whole. So an attack by another of the molecules, on another bond or on a capping group may be faster. Most of that search ran on a quicker network that we taught to copy the potential, which then refined the lowest. All structures are closed shells, so no path by way of radicals, or of the solid's own electrons and holes, was searched.", "structures_and_vibrations": "B3LYP-D4 in PySCF, in a C-PCM continuum of water with SMD's radii (but at least 2 Å for metals), then converged the lowest candidates, followed each saddle downhill to both its ends by relaxations in short steps, and gave the vibrations, by differences of its forces. Its basis is def2-SVP on H to F, and def2-TZVP on heavier atoms without the main groups' f functions, with diffuse functions on N, chalcogens and halogens. Every structure, vibration and energy here is from DFT or beyond. ", "energies": "Final energies are single points by PySCF, in the def2-TZVPD basis with density fitting, in SMD's continuum of water at 25 °C, with SMD18's radii for Br and I and at least 2 Å for each metal. Elements past Kr have def2's scalar-relativistic core potentials, and there is no other relativity, no spin–orbit coupling and no counterpoise correction. The second continuum is C-PCM, with 1.2 times the van der Waals radii (1.32 Å for H, and at least 2.4 Å for metals) and no surface tensions. The values in a vacuum are on the same structures. There most ions with two or more negative charges don't bind their last electrons, which only the basis holds in. CCSD(T) is a composite estimate of its basis limit in a vacuum, with ωB97M-V's solvation energy added: Hartree–Fock in quadruple zeta, MP2's correlation extrapolated from triple and quadruple zeta (both by PySCF), and Psi4's DLPNO-CCSD(T) less its local MP2 in triple zeta, with its normal cut-offs, but for a tight one on pairs and looser ones on triples. The bases are jun-cc-pV(n+d)Z for H, B to F and Al to Cl, cc-pwCVnZ for the d block, and aug-cc-pwCVnZ less its highest diffuse shell for the heavier p block, with core potentials from Cu on. The d block's outer cores and the heavier p block's d shells are correlated, and other cores are frozen. On 14 small reactions of ours, the local approximation was 0.014 eV (0.6% of their mean size) from canonical CCSD(T) on average, and at most 0.04 eV (3%), and bound every complex a little too weakly.", "charges_and_bond_orders": "Charges, Wiberg's bond orders (both in intrinsic atomic orbitals) and frontier levels are ωB97M-V's in SMD. Atoms are numbered by their lines in that point's own structure, and angles are in degrees.", "free_energies": "A free energy adds to each method's energy the zero-point and thermal terms of a rigid rotor and harmonic oscillator, with Grimme's free-rotor entropy for soft modes, at 1 mol/L. Each state is the lowest arrangement that was found for it, with no symmetry number or entropy of conformers, so values are for one bond. Changes of conformer and of hydrogen bonds, the moves of protons away from an intermediate's centre or within the reactants' and products' complexes, and a metal's uptake of water are all taken to be fast.", "barriers_and_rates": "The barrier is the largest rise in free energy along the path, from the separate reactants, their complex, or any intermediate that is reached before that rise's top. B3LYP-D4, with estimated thermal terms, judges which minima off the path are so reached. But where such a minimum seemed deep enough to raise the barrier, and its way in lay within about 30 kJ/mol of that top, ωB97M-V at 25 °C settles it for all methods. Every method's barrier is along the path that is lowest by ωB97M-V, which needn't be its own lowest. Rates are Eyring's, with no tunnelling or recrossing. The continuum is that of pure water at 25 °C at every temperature, which is a rough stand-in for a hot or concentrated bath, and its own entropy is counted in the energy. Bringing molecules together costs a gas's entropy here, so a barrier from the separate reactants probably grows too fast with temperature, by roughly 15 kJ/mol in 100 K, and these rates give no reliable activation energy."}, "known_errors": "These calculations missed their check against measurements, in every method. On 31 measured rates of molecules in water, ωB97M-V's barriers are 13 kJ/mol (17%) off on average, which is over a hundredfold in rate. It orders 49 of 53 clearly different pairs of molecules' rates rightly, but its differences are about as far off as the measured ones are large. Against 19 etch rates of Si, Ge and their compounds, each taken as one site's barrier, it's 27 kJ/mol (30%) off, and orders only 16 of 21 clear pairs rightly, so it doesn't predict selectivities. Its 22 activation energies are 30 kJ/mol (51%) too low on average. No molecule tested an oxidation, fluoride's attack on Si, or any bond of Si or Ge but Si–O, and nothing tested HfO₂, ZrO₂, a low-k film or any III–V compound but AlN. For bonds of Ge, ωB97M-V rightly makes SiGe slower than Si in TMAH, but with a barrier 40 kJ/mol (46%) too high. That of Ge in H₂O₂ is 57 (83%) too high, which wrongly makes it slower than Si there, though it really etches far faster. In our own tests, three new searches in place of the one, with an earlier and less thorough way of following them up, moved 102 barriers by 4 kJ/mol (6%) on average, 13 of them by over 10, and by at most 26. Converging and vibrating the structures again in a triple-zeta basis on every atom moved 21 smaller cases' barriers by 1.2 kJ/mol (1.4%) on average, and by at most 4. The forces leave out the grid's response. Adding it, on a finer grid, moved 34 structures' free energies by 0.3 kJ/mol on average (0.4% of a typical barrier), and by at most 3.", "separate_reactants": {"about": "The zero of every level is the cluster alone at 1 mol/L, and the etchant together with its waters at 1 mol/L, each in the continuum. That leaves out the coming together of Cl⁻, H₃O⁺ and HF from a dilute bath, whose free energy is +45 kJ/mol by ωB97M-V at 1 mol/L, from three waters round each.", "cluster": {"centre": "Ge2", "centre's_charge": 0.15, "centre's_neighbours": [{"atoms": "Ge2–Ge3", "group": "GeH₃, which leaves", "length_ang": 2.437, "bond_order": 0.99, "charge": 0.28}, {"atoms": "Ge2–Ge1", "group": "GeH₃", "length_ang": 2.437, "bond_order": 0.99, "charge": 0.28, "angle_from_the_leaving_atom": 111}, {"atoms": "Ge2–H7", "group": "H", "length_ang": 1.546, "bond_order": 0.97, "charge": -0.08, "angle_from_the_leaving_atom": 110}, {"atoms": "Ge2–H8", "group": "H", "length_ang": 1.546, "bond_order": 0.97, "charge": -0.08, "angle_from_the_leaving_atom": 110}], "highest_filled_eV": -9.348, "lowest_empty_eV": 1.337}, "etchant_with_its_waters": {"molecules": "Cl⁻ + HF + H₃O⁺ + 2 H₂O", "highest_filled_eV": -9.801, "imaginary_modes_counted_as_real_per_cm": ["38i"]}}, "mechanism": "direct: no adduct of the new group was found to lie on the path", "lowest_path_found": [{"point": "the reactants' complex", "molecules": "Ge₃H₈ + HF + Cl⁻ + H₃O⁺ + 2 H₂O", "free_energy_at_25_C_kJ_per_mol": {"ωB97M-V": 30.2, "PBE0-D3(BJ)": 29.5, "r²SCAN-D4": 32.3, "LC-ωPBE-D3(BJ)": 28.9, "ωB97M-V in C-PCM": 60.3}, "energy_without_thermal_terms_by_ωB97M-V_kJ_per_mol": -29.7, "centre": "Ge2", "centre's_charge": 0.14, "centre's_neighbours": [{"atoms": "Ge2–Ge3", "group": "GeH₃, which leaves", "length_ang": 2.437, "bond_order": 1.0, "charge": 0.27}, {"atoms": "Ge2–Ge1", "group": "GeH₃", "length_ang": 2.437, "bond_order": 0.99, "charge": 0.27, "angle_from_the_leaving_atom": 111}, {"atoms": "Ge2–H12", "group": "H", "length_ang": 1.546, "bond_order": 0.97, "charge": -0.07, "angle_from_the_leaving_atom": 109}, {"atoms": "Ge2–H13", "group": "H", "length_ang": 1.544, "bond_order": 0.96, "charge": -0.08, "angle_from_the_leaving_atom": 110}], "imaginary_modes_counted_as_real_per_cm": ["13i"]}, {"point": "saddle 1", "what": "Between the two ends of its descents, Ge2–F4 forms, Ge2–Ge3 breaks, H17 moves from F4 to O8 and H18 moves from Cl5 to Ge3.", "unstable_mode_per_cm": "526i", "that_mode_mostly_changes": ["Ge3–H18", "Cl5–H18"], "free_energy_at_25_C_kJ_per_mol": {"ωB97M-V": 162.7, "PBE0-D3(BJ)": 161.2, "r²SCAN-D4": 153.8, "LC-ωPBE-D3(BJ)": 172.2, "ωB97M-V in C-PCM": 173.8}, "energy_without_thermal_terms_by_ωB97M-V_kJ_per_mol": 118.1, "centre": "Ge2", "centre's_charge": 0.51, "centre's_neighbours": [{"atoms": "Ge2–Ge3", "group": "GeH₃, which leaves", "length_ang": 2.855, "bond_order": 0.43, "charge": -0.02}, {"atoms": "Ge2–Ge1", "group": "GeH₃", "length_ang": 2.438, "bond_order": 0.97, "charge": 0.28, "angle_from_the_leaving_atom": 96}, {"atoms": "Ge2–F4", "group": "F", "length_ang": 2.032, "bond_order": 0.33, "charge": -0.62, "hydrogen_bonds_accepted": 1, "angle_from_the_leaving_atom": 168}, {"atoms": "Ge2–H12", "group": "H", "length_ang": 1.538, "bond_order": 0.92, "charge": -0.07, "angle_from_the_leaving_atom": 78}, {"atoms": "Ge2–H13", "group": "H", "length_ang": 1.532, "bond_order": 0.94, "charge": -0.08, "angle_from_the_leaving_atom": 94}], "other_changing_bonds": [{"atoms": "Ge3–H18", "length_ang": 2.0, "bond_order": 0.31}, {"atoms": "F4–H17", "length_ang": 1.444, "bond_order": 0.19}, {"atoms": "Cl5–H18", "length_ang": 1.48, "bond_order": 0.58}, {"atoms": "O8–H17", "length_ang": 1.03, "bond_order": 0.64}]}, {"point": "the products' complex", "molecules": "Ge₂H₅F + GeH₄ + Cl⁻ + H₃O⁺ + 2 H₂O", "free_energy_at_25_C_kJ_per_mol": {"ωB97M-V": 27.0, "PBE0-D3(BJ)": 46.6, "r²SCAN-D4": 40.8, "LC-ωPBE-D3(BJ)": 34.8, "ωB97M-V in C-PCM": 39.9}, "energy_without_thermal_terms_by_ωB97M-V_kJ_per_mol": -25.4, "centre": "Ge2", "centre's_charge": 0.75, "centre's_neighbours": [{"atoms": "Ge2–Ge3", "group": "GeH₄, which leaves", "length_ang": 4.11, "bond_order": 0, "charge": 0.38}, {"atoms": "Ge2–Ge1", "group": "GeH₃", "length_ang": 2.436, "bond_order": 0.97, "charge": 0.28}, {"atoms": "Ge2–F4", "group": "F", "length_ang": 1.843, "bond_order": 0.54, "charge": -0.57, "hydrogen_bonds_accepted": 1}, {"atoms": "Ge2–H12", "group": "H", "length_ang": 1.538, "bond_order": 0.95, "charge": -0.08}, {"atoms": "Ge2–H13", "group": "H", "length_ang": 1.536, "bond_order": 0.94, "charge": -0.08}]}], "barrier": {"at_25_C_kJ_per_mol": {"ωB97M-V": 162.7, "PBE0-D3(BJ)": 161.2, "r²SCAN-D4": 153.8, "LC-ωPBE-D3(BJ)": 172.2, "ωB97M-V in C-PCM": 173.8}, "range_over_the_methods_kJ_per_mol": 20.0, "that_range_as_percent_of_ωB97M-V's_barrier": 12, "by_ωB97M-V_it_runs": "from the separate reactants to saddle 1", "its_parts_by_ωB97M-V_kJ_per_mol": {"energy_in_a_vacuum": 102.8, "the_continuum": 15.4, "zero_point_energy": -4.7, "thermal_enthalpy": 5.4, "minus_T_times_entropy": 43.8}, "the_same_rise_by_the_structures'_B3LYP-D4_kJ_per_mol": 165.5}, "rates": [{"celsius": 25, "barrier_by_ωB97M-V_kJ_per_mol": 162.7, "log10_of_the_rate_per_second_with_1_mol_per_L_of_etchant_with_its_parts_together": {"ωB97M-V": -15.7, "PBE0-D3(BJ)": -15.4, "r²SCAN-D4": -14.1, "LC-ωPBE-D3(BJ)": -17.4, "ωB97M-V in C-PCM": -17.7}}, {"celsius": 80, "barrier_by_ωB97M-V_kJ_per_mol": 171.3, "log10_of_the_rate_per_second_with_1_mol_per_L_of_etchant_with_its_parts_together": {"ωB97M-V": -12.5, "PBE0-D3(BJ)": -12.2, "r²SCAN-D4": -11.1, "LC-ωPBE-D3(BJ)": -13.9, "ωB97M-V in C-PCM": -14.1}}], "another_path": {"mechanism": "dissociative: the bond breaks before the new group binds", "points": ["the reactants' complex", {"point": "saddle 2", "what": "Between the two ends of its descents, Ge2–Ge3 breaks and H18 moves from Cl5 to Ge3.", "unstable_mode_per_cm": "1022i", "that_mode_mostly_changes": ["Cl5–H18", "Ge3–H18"], "free_energy_at_25_C_kJ_per_mol": {"ωB97M-V": 174.5, "PBE0-D3(BJ)": 170.2, "r²SCAN-D4": 166.5, "LC-ωPBE-D3(BJ)": 179.9, "ωB97M-V in C-PCM": 189.1}, "energy_without_thermal_terms_by_ωB97M-V_kJ_per_mol": 132.2, "centre": "Ge2", "centre's_charge": 0.31, "centre's_neighbours": [{"atoms": "Ge2–Ge3", "group": "GeH₃, which leaves", "length_ang": 2.696, "bond_order": 0.49, "charge": 0.44}, {"atoms": "Ge2–Ge1", "group": "GeH₃", "length_ang": 2.437, "bond_order": 0.97, "charge": 0.32, "angle_from_the_leaving_atom": 116}, {"atoms": "Ge2–H12", "group": "H", "length_ang": 1.543, "bond_order": 0.92, "charge": -0.05, "angle_from_the_leaving_atom": 83}, {"atoms": "Ge2–H13", "group": "H", "length_ang": 1.534, "bond_order": 0.97, "charge": -0.05, "angle_from_the_leaving_atom": 110}, {"atoms": "Ge2–H18", "group": "H", "length_ang": 1.886, "bond_order": 0.35, "charge": 0.13, "angle_from_the_leaving_atom": 45}], "other_changing_bonds": [{"atoms": "Ge3–H18", "length_ang": 1.89, "bond_order": 0.36}, {"atoms": "Cl5–H18", "length_ang": 1.78, "bond_order": 0.25}]}, {"point": "intermediate 1", "what": "an intermediate with the bond broken and nothing in its place", "molecules": "Ge₂H₅⁺ + GeH₄ + HF + Cl⁻ + 3 H₂O", "free_energy_at_25_C_kJ_per_mol": {"ωB97M-V": 127.4, "PBE0-D3(BJ)": 143.6, "r²SCAN-D4": 142.1, "LC-ωPBE-D3(BJ)": 139.8, "ωB97M-V in C-PCM": 153.9}, "energy_without_thermal_terms_by_ωB97M-V_kJ_per_mol": 80.2, "centre": "Ge2", "centre's_charge": 0.51, "centre's_neighbours": [{"atoms": "Ge2–Ge3", "group": "GeH₄, which leaves", "length_ang": 3.124, "bond_order": 0.19, "charge": 0.66}, {"atoms": "Ge2–Ge1", "group": "GeH₃", "length_ang": 2.444, "bond_order": 0.96, "charge": 0.35, "angle_from_the_leaving_atom": 121}, {"atoms": "Ge2–H12", "group": "H", "length_ang": 1.531, "bond_order": 0.97, "charge": -0.04, "angle_from_the_leaving_atom": 90}, {"atoms": "Ge2–H13", "group": "H", "length_ang": 1.536, "bond_order": 0.96, "charge": -0.05, "angle_from_the_leaving_atom": 86}]}, {"point": "held point 1", "what": "No lower saddle was found for this part, in which Ge2–F4 forms and H24 moves from F4 to O8. In its place this is the structure relaxed with Ge2–F4 held apart, from which DFT falls to the bonded side when it's let go.", "force_left_on_that_bond_eV_per_ang": 0.04, "free_energy_at_25_C_kJ_per_mol": {"ωB97M-V": 130.7, "PBE0-D3(BJ)": 150.6, "r²SCAN-D4": 146.8, "LC-ωPBE-D3(BJ)": 145.5, "ωB97M-V in C-PCM": 146.5}, "energy_without_thermal_terms_by_ωB97M-V_kJ_per_mol": 83.3, "centre": "Ge2", "centre's_charge": 0.51, "centre's_neighbours": [{"atoms": "Ge2–Ge3", "group": "GeH₄, which leaves", "length_ang": 3.194, "bond_order": 0.18, "charge": 0.66}, {"atoms": "Ge2–Ge1", "group": "GeH₃", "length_ang": 2.441, "bond_order": 0.97, "charge": 0.35, "angle_from_the_leaving_atom": 112}, {"atoms": "Ge2–F4", "group": "FH", "length_ang": 3.369, "bond_order": 0, "charge": -0.58, "hydrogen_bonds_accepted": 1, "angle_from_the_leaving_atom": 144}, {"atoms": "Ge2–H12", "group": "H", "length_ang": 1.524, "bond_order": 0.97, "charge": -0.04, "angle_from_the_leaving_atom": 84}, {"atoms": "Ge2–H13", "group": "H", "length_ang": 1.541, "bond_order": 0.95, "charge": -0.06, "angle_from_the_leaving_atom": 98}]}, "the products' complex"], "barrier_at_25_C_kJ_per_mol": {"ωB97M-V": 174.5, "PBE0-D3(BJ)": 170.2, "r²SCAN-D4": 166.5, "LC-ωPBE-D3(BJ)": 179.9, "ωB97M-V in C-PCM": 189.1}}, "net_reaction": {"about": "That bond's reaction with the neutral reagent, between separate molecules in the continuum with no explicit water, each at 1 mol/L but for water, which is pure. Against eight measured equilibria, ωB97M-V's net reactions are 28 kJ/mol (109%) too favourable for the four in which HF replaces a borate's OH, and 6 (47%) off on average for the rest. Against the NBS tables (Wagman et al., J. Phys. Chem. Ref. Data 11, Suppl. 2, 1982), ωB97M-V in SMD hydrates a lone HF 14 kJ/mol (43%) too weakly, and a water 4 kJ/mol (16%) too strongly, which by itself makes the side with HF too high.", "smiles": "F + [GeH3][GeH2][GeH3] >> [F][GeH2][GeH3] + [GeH4]", "free_energy_at_25_C_kJ_per_mol": {"ωB97M-V": -25.9, "PBE0-D3(BJ)": -11.1, "r²SCAN-D4": -23.6, "LC-ωPBE-D3(BJ)": -20.6, "CCSD(T)": -14.6, "ωB97M-V in C-PCM": -20.6}, "energy_without_thermal_terms_by_ωB97M-V_kJ_per_mol": -13.9}, "starts_in_the_search": 9001, "series": ["Ge–GeH₃, with H or GeH₃ on the centre, in which what changes is the number of GeH₃ groups on the centre", "Ge(GeH₃)–GeH₃, with H or OH on the centre, in which what changes is the number of OH groups on the centre", "Ge(GeH₃)–GeH₃, with H or F on the centre, in which what changes is the number of F groups on the centre", "MH₂ with two M′H₃ groups, one of which leaves, in which what changes is the elements M and M′", "GeH₂(GeH₃)–GeH₃ with each etchant"], "structures_ang": {"the separate cluster": ["Ge 0.078 -1.775 1.013", "Ge -0.942 0.286 0.205", "Ge 0.616 1.564 -1.163", "H 1.325 -1.458 1.865", "H -0.905 -2.591 1.881", "H 0.518 -2.656 -0.175", "H -2.202 -0.053 -0.624", "H -1.400 1.145 1.406", "H -0.028 2.865 -1.689", "H 1.074 0.728 -2.376", "H 1.867 1.945 -0.344"], "the reactants' complex": ["Ge 1.673 1.510 -1.351", "Ge 1.647 0.473 0.854", "Ge 0.404 1.851 2.433", "F -1.208 -0.559 -2.732", "Cl -1.237 -3.800 0.126", "O -1.848 -1.186 1.328", "O 0.368 -2.187 -1.933", "O -2.014 0.544 -0.423", "H 0.290 2.107 -1.681", "H 2.706 2.657 -1.383", "H 2.043 0.498 -2.455", "H 3.098 0.293 1.357", "H 1.016 -0.934 0.773", "H 1.192 3.137 2.759", "H -0.956 2.265 1.831", "H 0.134 1.100 3.755", "H -1.096 -0.964 1.908", "H -0.107 -2.746 -1.259", "H -1.633 -2.096 0.905", "H -1.897 -0.427 0.549", "H 1.065 -1.724 -1.438", "H -0.519 -1.255 -2.402", "H -1.391 1.264 -0.226", "H -1.732 0.180 -1.297"], "saddle 1": ["Ge 0.375 1.683 0.172", "Ge 0.296 -0.359 1.500", "Ge 3.096 -0.481 2.043", "F -1.735 -0.310 1.535", "Cl 2.463 -1.073 -1.275", "O -0.675 -1.599 -2.163", "O -3.071 1.759 -1.665", "O -2.600 -0.615 -0.762", "H -0.087 1.393 -1.267", "H 1.799 2.263 0.145", "H -0.587 2.707 0.809", "H 0.333 -0.296 3.036", "H 0.254 -1.759 0.880", "H 4.529 -0.469 1.419", "H 3.094 0.807 2.923", "H 3.167 -1.647 3.079", "H -2.275 -0.493 0.208", "H 2.445 -0.801 0.180", "H -0.726 -2.567 -2.216", "H 0.220 -1.412 -1.814", "H -3.482 1.766 -2.545", "H -2.215 2.205 -1.783", "H -1.825 -1.013 -1.299", "H -2.794 0.313 -1.141"], "the products' complex": ["Ge -2.160 -1.459 -1.791", "Ge -0.333 -2.842 -0.962", "Ge 2.332 0.287 -0.953", "F -0.007 -2.241 0.750", "Cl 0.370 3.962 0.925", "O -1.661 1.753 0.219", "O -0.661 0.054 1.808", "O 1.362 1.456 2.421", "H -1.608 -0.116 -2.297", "H -3.152 -1.226 -0.641", "H -2.848 -2.212 -2.942", "H -0.662 -4.319 -0.689", "H 1.045 -2.671 -1.618", "H 0.804 0.441 -0.983", "H 2.985 1.655 -0.692", "H 2.816 -0.257 -2.310", "H -1.529 1.498 -0.709", "H -1.113 0.682 1.110", "H -1.040 2.516 0.371", "H 2.733 -0.694 0.160", "H -0.400 -0.796 1.364", "H 0.197 0.559 2.104", "H 1.119 2.316 1.983", "H 1.413 1.654 3.370"], "saddle 2": ["Ge -3.251 -2.252 1.705", "Ge -2.350 -0.412 0.387", "Ge -0.303 -1.013 -1.261", "F 0.309 2.631 0.005", "Cl 0.293 -1.402 2.114", "O 1.766 1.287 1.360", "O 3.537 0.742 -0.596", "O 1.795 2.074 -2.274", "H -3.046 -1.964 3.200", "H -4.753 -2.372 1.387", "H -2.523 -3.542 1.298", "H -3.091 -0.177 -0.946", "H -2.072 0.923 1.088", "H -0.880 -2.322 -1.809", "H -0.601 0.202 -2.144", "H 1.177 -1.111 -0.892", "H 0.904 2.044 0.617", "H -0.575 -1.009 0.610", "H 1.334 0.446 1.633", "H 2.487 1.030 0.721", "H 4.367 1.239 -0.538", "H 3.002 1.206 -1.286", "H 1.169 2.318 -1.560", "H 1.306 1.436 -2.817"], "intermediate 1": ["Ge -2.377 -1.842 -1.298", "Ge -0.001 -2.139 -1.786", "Ge 2.099 -0.006 -0.894", "F -0.389 -2.022 1.400", "Cl 1.326 3.760 0.576", "O -0.986 1.922 -0.398", "O -0.873 0.307 1.789", "O 1.175 1.708 2.908", "H -2.567 -0.515 -0.559", "H -2.821 -3.037 -0.446", "H -3.102 -1.829 -2.653", "H 0.806 -3.242 -1.097", "H 0.501 -1.872 -3.213", "H 1.842 1.192 -1.798", "H 2.103 0.230 0.610", "H 3.099 -1.033 -1.418", "H -0.733 1.504 -1.235", "H -0.961 0.820 0.943", "H -0.235 2.528 -0.173", "H 0.612 -0.763 -1.009", "H -0.579 -1.029 1.555", "H -0.135 0.764 2.272", "H 1.265 2.407 2.211", "H 0.930 2.189 3.714"], "held point 1": ["Ge -2.176 -1.803 0.844", "Ge -0.754 0.132 1.279", "Ge -2.216 2.871 0.530", "F 1.267 -2.284 0.085", "Cl -1.874 0.346 -2.023", "O 3.113 -0.401 0.869", "O 2.718 0.735 -1.618", "O 0.800 -1.146 -1.957", "H -1.687 -2.559 -0.392", "H -3.610 -1.287 0.674", "H -2.074 -2.688 2.102", "H 0.335 0.626 0.334", "H -0.421 0.456 2.748", "H -1.024 3.211 -0.354", "H -2.282 3.632 1.857", "H -3.553 2.644 -0.165", "H 2.502 -1.151 0.704", "H 1.484 -0.422 -1.952", "H 3.978 -0.809 1.027", "H -1.945 1.344 1.100", "H 3.502 0.635 -2.179", "H 2.987 0.391 -0.730", "H -0.083 -0.680 -1.961", "H 1.014 -1.795 -0.821"]}, "run_times": ["search by a learned potential (OrbMol-v2) plus a model of solvation (24 atoms): 563 s on 32 vCPUs (Intel Xeon).", "convergence of saddles, with the descents to their ends, by B3LYP-D4 in C-PCM water, in PySCF, 5 runs (24 atoms): 581 to 1,488 s each on 8 vCPUs (AMD EPYC, Intel Xeon).", "relaxation of the lowest candidates by B3LYP-D4 in C-PCM water, in PySCF, 5 runs (24 atoms): 40 to 711 s each on 8 vCPUs (AMD EPYC, Intel Xeon).", "vibrations by B3LYP-D4 in C-PCM water, in PySCF, 6 runs (24 atoms): 742 to 1,194 s each on 16 vCPUs (AMD EPYC, Intel Xeon).", "def2-TZVPD single points in PySCF, in four functionals in SMD water, and in ωB97M-V also in C-PCM and a vacuum, 13 runs (2 to 24 atoms): 11 to 1,145 s each on 4 vCPUs (AMD EPYC, Intel Xeon).", "search by a learned potential (OrbMol-v2) plus a model of solvation, 2 runs (11 to 13 atoms): 83 to 255 s each on 16 vCPUs (AMD EPYC, Intel Xeon).", "relaxation of the lowest candidates by B3LYP-D4 in C-PCM water, in PySCF, 5 runs (2 to 13 atoms): 12 to 258 s each on 4 vCPUs (AMD EPYC).", "vibrations by B3LYP-D4 in C-PCM water, in PySCF, 5 runs (2 to 13 atoms): 7 to 227 s each on 4 vCPUs (AMD EPYC).", "search by a learned potential (OrbMol-v2) plus a model of solvation, 3 runs (2 to 8 atoms): 11 to 151 s each on 4 vCPUs (AMD EPYC)."]}